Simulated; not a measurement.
{"formula": "C8H10Br2N6O2Zn", "space_group": "P-1", "property": "electric field gradients and quadrupole couplings", "method": {"name": "r²SCAN+rVV10", "program": "dft", "known_error": "In our tests on 74 crystals, 83 quadrupole couplings of various elements lay typically 10% from the measured ones, and within 25% four times in five, though small ones can be far off."}, "notes": ["The gradients are for atoms at rest. Vzz is the tensor's principal value of largest size. A coupling is the size of eQVzz/h, for the isotope's tabulated quadrupole moment Q (Stone, IAEA, INDC(NDS)-0833, 2021). A site's number counts its element's sites in the structure's order.", "Our tests had no ²H, and no ¹⁴N in a molecule. Where water or a CH₃, NH₃ or NH₄ group turns, a measured coupling is an average, and can be far smaller.", "The remaining notes are on the crystal's structure and ground state.", "In a crystal of molecules, the gap in r²SCAN+rVV10 was typically 35 to 45% narrower than by G₀W₀ in our tests."], "caution": "Some of these results are doubtful; see the notes after them.", "structure": {"cell": {"a": 7.087, "b": 7.805, "c": 11.916, "alpha": 86.42, "beta": 75.35, "gamma": 87.97}, "sites": [["Zn", "2i", 0.1362, 0.3581, 0.2463], ["C", "2i", 0.0023, 0.7896, 0.073], ["C", "2i", 0.0247, 0.718, 0.9636], ["C", "2i", 0.0631, 0.0299, 0.355], ["C", "2i", 0.1625, 0.1171, 0.8848], ["C", "2i", 0.2809, 0.1678, 0.0496], ["C", "2i", 0.285, 0.8173, 0.405], ["C", "2i", 0.3806, 0.1065, 0.358], ["C", "2i", 0.4264, 0.9347, 0.3899], ["O", "2i", 0.0984, 0.936, 0.6641], ["O", "2i", 0.4112, 0.1472, 0.1021], ["N", "2i", 0.1073, 0.8649, 0.3899], ["N", "2i", 0.1163, 0.262, 0.0944], ["N", "2i", 0.1856, 0.63, 0.916], ["N", "2i", 0.2024, 0.1509, 0.3419], ["N", "2i", 0.2994, 0.0952, 0.9454], ["N", "2i", 0.4868, 0.7734, 0.6553], ["H", "2i", 0.0065, 0.7732, 0.393], ["H", "2i", 0.1134, 0.7683, 0.1203], ["H", "2i", 0.1901, 0.0556, 0.803], ["H", "2i", 0.2016, 0.5753, 0.8391], ["H", "2i", 0.297, 0.6165, 0.9549], ["H", "2i", 0.3034, 0.6837, 0.4304], ["H", "2i", 0.3501, 0.8059, 0.6485], ["H", "2i", 0.4184, 0.0129, 0.9195], ["H", "2i", 0.4301, 0.0995, 0.5991], ["H", "2i", 0.4878, 0.3471, 0.3141], ["Br", "2i", 0.1456, 0.4828, 0.6468], ["Br", "2i", 0.3891, 0.5689, 0.1813]], "relaxed_in": "r²SCAN+rVV10", "starting_structure": "a measured one from the Crystallography Open Database"}, "values": {"sites": {"Zn": {"Vzz_1e21_V_per_m2": 3.52, "asymmetry": 0.45, "isotope": "67Zn", "quadrupole_coupling_size_MHz": 10.4, "highest_NQR_line_MHz": 3.0}, "C1": {"Vzz_1e21_V_per_m2": -1.14, "asymmetry": 0.64}, "C2": {"Vzz_1e21_V_per_m2": 3.25, "asymmetry": 0.66}, "C3": {"Vzz_1e21_V_per_m2": 2.32, "asymmetry": 0.71}, "C4": {"Vzz_1e21_V_per_m2": -3.68, "asymmetry": 0.93}, "C5": {"Vzz_1e21_V_per_m2": 2.37, "asymmetry": 0.58}, "C6": {"Vzz_1e21_V_per_m2": -3.81, "asymmetry": 0.89}, "C7": {"Vzz_1e21_V_per_m2": 3.3, "asymmetry": 0.63}, "C8": {"Vzz_1e21_V_per_m2": -0.95, "asymmetry": 0.56}, "O1": {"Vzz_1e21_V_per_m2": -13.0, "asymmetry": 0.69, "isotope": "17O", "quadrupole_coupling_size_MHz": 8.03, "highest_NQR_line_MHz": 2.24}, "O2": {"Vzz_1e21_V_per_m2": -12.6, "asymmetry": 0.73, "isotope": "17O", "quadrupole_coupling_size_MHz": 7.82, "highest_NQR_line_MHz": 2.16}, "N1": {"Vzz_1e21_V_per_m2": -5.92, "asymmetry": 0.31, "isotope": "14N", "quadrupole_coupling_size_MHz": 2.93, "highest_NQR_line_MHz": 2.42}, "N2": {"Vzz_1e21_V_per_m2": 5.18, "asymmetry": 0.18, "isotope": "14N", "quadrupole_coupling_size_MHz": 2.56, "highest_NQR_line_MHz": 2.04}, "N3": {"Vzz_1e21_V_per_m2": -7.11, "asymmetry": 0.25, "isotope": "14N", "quadrupole_coupling_size_MHz": 3.52, "highest_NQR_line_MHz": 2.85}, "N4": {"Vzz_1e21_V_per_m2": 5.38, "asymmetry": 0.19, "isotope": "14N", "quadrupole_coupling_size_MHz": 2.66, "highest_NQR_line_MHz": 2.12}, "N5": {"Vzz_1e21_V_per_m2": -4.91, "asymmetry": 0.67, "isotope": "14N", "quadrupole_coupling_size_MHz": 2.43, "highest_NQR_line_MHz": 2.23}, "N6": {"Vzz_1e21_V_per_m2": -6.63, "asymmetry": 0.32, "isotope": "14N", "quadrupole_coupling_size_MHz": 3.28, "highest_NQR_line_MHz": 2.72}, "H1": {"Vzz_1e21_V_per_m2": 3.15, "asymmetry": 0.17, "isotope": "2H", "quadrupole_coupling_size_MHz": 0.218, "highest_NQR_line_MHz": 0.173}, "H2": {"Vzz_1e21_V_per_m2": 2.83, "asymmetry": 0.11, "isotope": "2H", "quadrupole_coupling_size_MHz": 0.195, "highest_NQR_line_MHz": 0.152}, "H3": {"Vzz_1e21_V_per_m2": 2.68, "asymmetry": 0.07, "isotope": "2H", "quadrupole_coupling_size_MHz": 0.185, "highest_NQR_line_MHz": 0.142}, "H4": {"Vzz_1e21_V_per_m2": 3.44, "asymmetry": 0.17, "isotope": "2H", "quadrupole_coupling_size_MHz": 0.238, "highest_NQR_line_MHz": 0.188}, "H5": {"Vzz_1e21_V_per_m2": 3.53, "asymmetry": 0.17, "isotope": "2H", "quadrupole_coupling_size_MHz": 0.244, "highest_NQR_line_MHz": 0.193}, "H6": {"Vzz_1e21_V_per_m2": 2.79, "asymmetry": 0.08, "isotope": "2H", "quadrupole_coupling_size_MHz": 0.193, "highest_NQR_line_MHz": 0.149}, "H7": {"Vzz_1e21_V_per_m2": 3.31, "asymmetry": 0.17, "isotope": "2H", "quadrupole_coupling_size_MHz": 0.228, "highest_NQR_line_MHz": 0.181}, "H8": {"Vzz_1e21_V_per_m2": 2.47, "asymmetry": 0.23, "isotope": "2H", "quadrupole_coupling_size_MHz": 0.171, "highest_NQR_line_MHz": 0.138}, "H9": {"Vzz_1e21_V_per_m2": 2.89, "asymmetry": 0.09, "isotope": "2H", "quadrupole_coupling_size_MHz": 0.2, "highest_NQR_line_MHz": 0.155}, "H10": {"Vzz_1e21_V_per_m2": 3.41, "asymmetry": 0.18, "isotope": "2H", "quadrupole_coupling_size_MHz": 0.235, "highest_NQR_line_MHz": 0.187}, "Br1": {"Vzz_1e21_V_per_m2": 21.9, "asymmetry": 0.3, "Vzz_axis": "towards a neighbouring Zn", "isotope": "79Br", "quadrupole_coupling_size_MHz": 163, "highest_NQR_line_MHz": 82.9}, "Br2": {"Vzz_1e21_V_per_m2": 21.2, "asymmetry": 0.34, "Vzz_axis": "towards a neighbouring Zn", "isotope": "79Br", "quadrupole_coupling_size_MHz": 158, "highest_NQR_line_MHz": 80.5}}}, "ground_state": {"method": "r²SCAN+rVV10", "program": "dft", "energy_above_hull_meV_per_atom": 98, "magnetic_order": "none"}, "notes_on_the_results": {"notes": ["By Löwdin's projections, Br1's p orbital along the axis of Vzz holds 1.80 electrons, and the two across it 1.93 each on average; Br2's p orbital along the axis of Vzz holds 1.80 electrons, and the two across it 1.93 each on average. These counts move charge from anions to cations, so they compare only between sites with like neighbours, and to about 0.03 electron. In our tests an imbalance of under 0.2 electron followed the gradient poorly.", "Where the asymmetry is near 1, Vzz's sign and axis say little.", "The remaining notes are on the crystal's structure and ground state.", "Its volume ends 5% smaller than in the measured structure from which it began. The calculation leaves out thermal and zero-point expansion."]}, "run_times": {"this_property": ["r²SCAN+rVV10 single point with electric field gradients (58 atoms, 72 k-points): 23 s on 16 vCPUs (AMD EPYC).", "r²SCAN+rVV10 single point (58 atoms, 72 k-points): 32 s on 16 vCPUs (AMD EPYC).", "Together these used 15 vCPU-minutes."]}}